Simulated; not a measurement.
{"film": "amorphous In–Zn oxide (In:Zn = 1:1)", "defect": "one added H", "method": "Plane-wave PAW DFT in VASP 6.6.1, with the potentials In_d, Ga_d_GW, Zn, O and H, at 450 eV, in a periodic amorphous cell of about 72 metal atoms, made self-consistent at the one k-point (¼, ¼, ¼). Each run begins with a rough one in PBEsol, which in a charged cell gives a BRMIX warning, as it starts from neutral atoms. Every run is a single point at a structure that r²SCAN relaxed in our DFT code, in a cell that a learned potential had quenched. A defect's structure is a minimum from a search about one site. It needn't be the lowest there, nor its charge the stable one. The cell has one defect for about 100 O, and a uniform background cancels any charge. Its O are matched to the perfect film's by the least movement, which also names any vacant site, and a distance from the defect is from the nearest of that site and its H. r²SCAN and LAK are meta-GGAs, and HSE06 is a screened hybrid. A quadrupole coupling, as NMR sees it, is C_Q = eQV_zz/h, where V_zz is the largest principal value in size of the electric field gradient at the nucleus, with the atoms at rest and no spin. η is that tensor's asymmetry, from 0 to 1, and near 1 the sign of C_Q means little. Q is 2.85783 for ²H, −25.58 for ¹⁷O, 772 for ¹¹⁵In, 107 for ⁷¹Ga and 122 for ⁶⁷Zn, in mb (Pyykkö, Mol. Phys. 116, 1328, 2018), the last good to 8%. The cores are frozen, so their polarisation is left out. The atoms described are any H, any hydroxyl's O, the nearest metal to any H on metal and, where electrons are trapped, the nearby metal or pair of metals whose spheres gain most s electrons in r²SCAN. Beside an H, those must also match the metals that hold the electrons in our DFT code. If that leaves no O or no metal, the most changed one is added, which is that within 4 Å whose 1s level the defect moves most, up or down. In, Ga and Zn count as bonded to O within 2.65, 2.35 and 2.5 Å, and to H within 2.45, 2.2 and 2.25, and H to O within 1.3.", "film's_making": "The film is modelled by 7 cubic, periodic and stoichiometric cells of 162 atoms, with no surface and no hydrogen of their own. A learned potential cooled each from a melt, at 10 K/ps from 1,900 to 700 K, at no pressure. 5 more of this film's cells were dropped for beginning to crystallise. r²SCAN relaxed the cells to zero pressure, though a cube keeps a shear stress of about 1 GPa, and aged them: it put a vacancy (neutral, and +2) or a proton at each O, or a hydride beside each metal atom, relaxed, undid that and relaxed again, and kept any form that was over 0.04 eV lower with no O–O or metal–metal bond. A wider search can still find lower ones. A sputtered or ALD film isn't made so, and its structure may differ.", "known_errors": "Against PySCF's r²SCAN with all electrons in 11 small molecules, the gradients at In, Ga and Zn were on average 10 to 12% too small with the usual potentials, and 2 to 4% with semicore ones, which free the next s and p shells. With either they were about 4% too small at O, and 3% too large at H. In four cells of amorphous InGaZnO₄, semicore potentials raised In's by 10%, Ga's by 9% and Zn's by 4%. No value here is corrected for that. In five defects' cells with the usual potentials, a cutoff of 600 eV or four k-points moved an element's in r²SCAN by under 1% on average. No larger cell was tried, and no second code has repeated a film.", "lab_check": "Against seven measured couplings of Zn, Ga and O in crystalline oxides and hydroxides, r²SCAN's median miss was 20%, which misses our bar of 15%, LAK's 20% and HSE06's 18%. r²SCAN's were 20 to 26% too small at three Ga, 43% at the one Zn, and up to 17% too large at three O. With semicore potentials, which we tried afterwards, its median miss was 18%. We found none at In or H, or in a film.", "series": "Quadrupole couplings: added H atoms in amorphous In–Zn oxide (In:Zn = 1:1)", "cell": {"name": "cell 6, site 148", "atoms_with_no_defect": "In36 Zn36 O90", "side_Å": 12.78, "film's_density_g/cm³": 6.32}, "charge": "+1", "hydrogen_is": "a hydroxyl", "atoms_within_4_Å_of_the_defect_or_described_below,_by_their_numbers_in_this_cell,_xyz_in_Å": "H 162: 0.00 0.00 0.00; O 85: -0.96 -0.01 0.23; O 154: 1.74 0.50 -0.10; In 24: -1.08 1.73 1.57; In 5: 2.13 -1.52 -0.61; O 100: 0.60 0.90 2.53; O 148: 0.48 -2.75 -0.46; In 11: -2.35 0.56 -1.50; O 131: -0.85 1.76 -2.15; In 3: -2.35 -1.46 1.29; Zn 69: 0.37 -1.10 2.82; Zn 66: 2.01 1.71 -1.54; O 98: 2.00 -1.66 1.68; O 157: -1.50 -1.17 -2.54; In 7: 2.71 0.43 1.71; Zn 40: -1.26 -2.63 -1.42; O 73: 2.18 -0.78 -2.60; O 145: -2.75 2.18 0.09; O 158: -2.59 0.43 2.40; O 114: -0.90 -2.51 2.42; O 124: -3.76 -0.45 -0.12; Zn 60: -0.56 3.47 -1.52; Zn 43: 0.54 -3.54 1.49; O 96: 1.34 3.58 -0.97; O 107: -2.46 -3.12 0.00", "nuclei": [{"nucleus": "²H of atom 162", "is": "a hydroxyl's H", "neighbours_(and_how_many_O_each_metal_has)": "nearest O at 0.987 and 1.81 Å; its O has In at 2.19 Å (5 O), In at 2.27 Å (6 O), In at 2.29 Å (6 O)", "C_Q_MHz": {"r²SCAN": 0.232, "LAK": 0.231, "HSE06": 0.233}, "η": {"r²SCAN": 0.02, "LAK": 0.02, "HSE06": 0.02}}, {"nucleus": "¹⁷O of atom 85", "is": "a hydroxyl's O", "neighbours_(and_how_many_O_each_metal_has)": "In at 2.19 Å (5 O), In at 2.27 Å (6 O), In at 2.29 Å (6 O); H at 0.987 Å", "from_the_defect_Å": 0.99, "in_the_perfect_film": "In at 2.15 Å (6 O), In at 2.15 Å (5 O), Zn at 2.19 Å (4 O), In at 2.20 Å (5 O)", "moved_from_there_Å": 0.41, "in_the_perfect_film_in_r²SCAN": {"C_Q_MHz": -3.57, "η": 0.96}, "C_Q_MHz": {"r²SCAN": -5.19, "LAK": -5.41, "HSE06": -5.2}, "η": {"r²SCAN": 0.43, "LAK": 0.4, "HSE06": 0.44}}, {"nucleus": "¹¹⁵In of atom 3", "is": "the most changed metal within 4 Å", "neighbours": "O at 2.10, 2.12, 2.18, 2.21, 2.24 and 2.27 Å; nearest metal Zn at 3.14 Å", "from_the_defect_Å": 3.05, "in_the_perfect_film": "O at 2.10, 2.15, 2.15, 2.17, 2.17 and 2.28 Å; nearest metal Zn at 2.86 Å", "moved_from_there_Å": 0.11, "in_the_perfect_film_in_r²SCAN": {"C_Q_MHz": 144, "η": 0.68}, "C_Q_MHz": {"r²SCAN": 151, "LAK": 150, "HSE06": 158}, "η": {"r²SCAN": 0.49, "LAK": 0.49, "HSE06": 0.5}}], "other_atoms_within_4_Å": {"columns": "the atom (and its neighbours), its distance from the defect in Å, C_Q in MHz in the perfect film in r²SCAN, the same here in r²SCAN, LAK and HSE06, and η here in r²SCAN", "rows": ["O 154 (In2Zn) 1.81 4.03 3.80 3.64 3.94 0.66", "In 24 (5 O) 2.57 325 304 300 325 0.57", "In 5 (5 O) 2.69 -167 -212 -211 -224 0.45", "O 100 (In3Zn) 2.75 -2.90 -3.26 -3.05 -3.45 0.68", "O 148 (In2Zn2) 2.83 1.64 -2.07 -1.89 -2.21 0.59", "In 11 (6 O, was 5 O) 2.84 314 -183 -182 -194 0.71", "O 131 (InZn2) 2.91 4.88 4.41 4.02 4.65 0.23", "Zn 69 (4 O) 3.05 19.2 21.0 21.4 21.4 0.44", "Zn 66 (4 O) 3.05 -30.8 -28.2 -28.5 -29.3 0.24", "O 98 (In2Zn3, was In2Zn2) 3.10 -1.43 0.86 0.80 0.96 0.51", "O 157 (In2Zn) 3.17 4.28 2.47 2.26 2.63 0.52", "In 7 (5 O, was 6 O) 3.23 -384 -367 -365 -389 0.70", "Zn 40 (4 O) 3.25 27.7 27.5 27.8 -28.3 0.97", "O 73 (In3) 3.48 2.30 2.43 2.25 2.57 0.25", "O 145 (In4) 3.51 2.31 -1.49 -1.32 -1.65 0.79", "O 158 (In3Zn) 3.56 1.85 -2.03 -1.95 -2.07 0.89", "O 114 (InZn3) 3.60 2.81 2.97 2.79 3.07 0.82", "O 124 (In3Zn) 3.79 -2.75 -2.07 -2.03 -2.11 0.69", "Zn 60 (4 O) 3.83 -26.2 -25.7 -26.0 -27.3 0.76", "Zn 43 (5 O, was 4 O) 3.88 24.9 22.2 22.8 22.3 0.40", "O 96 (In2Zn2) 3.95 -1.93 -2.07 -1.89 -2.20 0.49", "O 107 (In2Zn2) 3.97 3.25 3.14 2.91 3.30 0.59"]}, "run_times": ["r²SCAN ground state, with core levels and field gradients, in VASP, 2 runs (162 to 163 atoms): 517 to 577 s each on 16 vCPUs (AMD EPYC, Intel Xeon).", "LAK ground state, with core levels and field gradients, in VASP (163 atoms): 794 s on 16 vCPUs (AMD EPYC).", "HSE06 ground state, with core levels and field gradients, in VASP (163 atoms): 2,155 s on 16 vCPUs (Intel Xeon)."]}